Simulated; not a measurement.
{"material": "amorphous SiO₂/largely crystalline HfO₂ with an oxide layer of 75% Sr and 25% Nd", "family": "dipole layers between amorphous silica and largely crystalline hafnia", "design": {"dopant": "Nd", "codopant": "Sr", "share": 75}, "added_cations_1e14_per_cm2": {"Nd": 1.81, "Sr": 5.44}, "method": "Learned potentials made this structure. NEP89 quenched the two films, and PET-MAD relaxed them, and then, with every mass set to 25 u, melted the middle of the stack at 5000 K, held it at 3200 K for 4.5 ps, cooled it to 1400 K in 9 ps and then to 100 K, and relaxed it. r²SCAN in our DFT code at 500 eV (PAW, Γ point, dipole correction) then relaxed it for up to 12 steps, towards 0.12 eV/Å. Atoms tagged 0 stayed where the potentials put them, and those tagged 2 moved as one body. The undoped stacks' and crystalline oxides' values were calculated beforehand in our DFT code, with the same PAW files. A threshold shift is the vacuum step of a blank, which is the same stack with a layer of HfO₂, less this stack's. The learned potential is poor for open 4f shells, so it melted La in place of Nd, and only the DFT relaxation tells the two apart. There Nd is trivalent, with its 4f electrons held in the core, so their levels are left out of the gap.", "check_against_measurements": "This method missed its check: for six elements, differences between mean shifts were 0.32 V off, where 0.25 was allowed and predicting no change gives 0.44. That supports a large change's direction, and not its size. The other quantities are unchecked. No measured shift was compared for Nd. Measured with Sr alone, in other stacks: the most negative of five caps of unknown dose (Kirsch et al., Applied Physics Letters, 2008), whose shifts were 0.25 to 0.6 V in size (Sivasubramani et al., VLSI Symposium 2007).", "limits": "There is no silicon channel, gate metal or fixed charge, and the layer was put at the interface by hand. The potentials have no explicit long-range electrostatics. PET-MAD's energies favour large dipoles more than r²SCAN's do, so it probably exaggerates differences between layers. The slab's free faces can set its gap. The melt's height is fixed by an assumed volume for each oxide, which the added thickness mostly repeats.", "note": "This is one small glass. Its step scatters from glass to glass by 0.6 to 1.2 V, depending on the layer, so only the mean of many is a prediction. A state's shares are as our DFT code divides it among the atoms, and another division would give other shares.", "caution": "Some of these results are doubtful; see the notes after them.", "zero_of_the_shifts": "The blank only adds HfO₂ to HfO₂, which should shift nothing, yet its vacuum step lies 0.26 ± 0.05 V from that of the stack with no layer, for an unknown cause. So the zero of these shifts is unsure by about that much, and those from the blank were mostly more negative than the measured ones.", "threshold_shift_of_all_cells_V": {"mean": -0.955, "standard_error": 0.083, "cells": 128, "mean_from_the_stack_with_no_layer": -0.69}, "r2SCAN": {"vacuum_step_hafnia_less_silica_eV": -2.015, "slab_gap_eV": 3.476, "highest_filled_state_shares": {"O": 0.93, "Si": 0.05, "Hf": 0.0, "Sr": 0.02, "Nd": 0.0}, "lowest_empty_state_shares": {"O": 0.39, "Si": 0.0, "Hf": 0.61, "Sr": 0.0, "Nd": 0.0}, "threshold_shift_V": 1.017, "largest_force_left_eV_per_angstrom": 0.086, "dopants": {"Nd": {"effective_coordination_number": 5.03, "oxygen_bond_angstrom": 2.357, "share_of_its_oxygens_on_Si": 0.5, "share_of_its_oxygens_on_Hf": 0.5}, "Sr": {"effective_coordination_number": 4.7, "oxygen_bond_angstrom": 2.507, "share_of_its_oxygens_on_Si": 0.71, "share_of_its_oxygens_on_Hf": 0.33}}, "Si_O_Si_bridges": 41, "oxygens_on_one_Si": 14, "O_O_bonds": 0}, "structure_from_the_learned_potentials": {"cell_angstrom": [10.5, 10.5, 29.0], "elements": "O O Si Si Si Si O Si O O O Si O O O O O O O O Si Si Si Si O O O O O O O Si O O O O O O Si O Si O O O Si Si Si Si O O Si Si Si O O O Si O O O O O O Si Si Si O O O O O O Hf O O O Hf O Hf O O Hf Hf O Hf O O O O Hf O Hf Hf O O O O O O O O O O O O O O O O Hf O O Hf Hf O Hf O O O O Hf Hf Hf O Hf Hf Hf Hf O O O O O O Hf O O O O Hf Hf O O Hf O Sr O Sr Nd O O Sr O Sr O Nd Sr O O Sr O", "tags": "01000011111001110101001001000010001001101101101111101111101100010011000011211122222122212221112211222121211111121222211212121221121122211211212111111111111111111", "positions_angstrom": [[1.488, 1.186, 6.801], [4.102, 1.309, 10.105], [5.208, 3.607, 6.145], [2.001, 6.512, 8.366], [0.108, 1.765, 7.495], [2.524, 10.424, 6.575], [8.588, 2.112, 9.929], [8.723, 3.22, 16.003], [4.221, 2.276, 12.49], [6.527, 1.393, 11.375], [4.768, 4.041, 14.318], [10.142, 4.735, 7.795], [2.964, 9.984, 8.094], [5.118, 10.275, 12.327], [4.107, 9.306, 10.011], [9.699, 2.227, 15.211], [0.076, 7.246, 5.001], [2.064, 7.203, 14.47], [6.92, 10.474, 6.014], [8.332, 2.795, 17.559], [5.449, 0.636, 6.347], [6.545, 5.991, 6.287], [3.673, 3.609, 13.201], [3.738, 6.014, 6.01], [5.057, 3.62, 7.761], [6.757, 3.925, 9.741], [7.717, 6.801, 5.531], [5.443, 2.107, 5.668], [2.614, 6.814, 5.177], [1.752, 9.341, 5.643], [2.347, 7.178, 9.777], [5.653, 4.68, 8.825], [9.348, 0.839, 6.986], [1.266, 7.563, 7.37], [7.252, 9.333, 10.878], [9.539, 5.99, 6.975], [3.376, 6.123, 7.595], [6.244, 5.574, 12.096], [8.294, 3.693, 10.163], [9.103, 8.836, 6.116], [6.766, 10.374, 12.015], [0.468, 1.712, 9.054], [10.342, 3.314, 7.015], [9.596, 10.23, 10.23], [5.752, 3.381, 15.424], [9.23, 7.217, 5.931], [4.904, 1.234, 11.533], [1.266, 7.632, 13.057], [4.606, 5.274, 9.876], [9.199, 4.468, 9.034], [9.946, 1.306, 10.265], [4.172, 0.146, 8.973], [4.831, 5.715, 11.459], [8.935, 4.266, 11.508], [8.996, 7.639, 9.957], [7.67, 10.35, 13.344], [3.255, 8.141, 10.775], [7.96, 9.428, 8.211], [0.184, 1.8, 11.584], [2.171, 8.495, 11.966], [6.523, 4.466, 5.719], [3.907, 4.44, 5.582], [3.986, 0.092, 5.828], [8.476, 9.099, 9.752], [1.427, 7.761, 5.753], [8.323, 10.082, 6.784], [5.623, 4.354, 16.688], [2.204, 3.237, 13.698], [5.176, 6.732, 5.82], [1.083, 5.178, 8.406], [6.45, 5.825, 7.937], [5.37, 0.556, 7.967], [7.532, 1.684, 19.805], [7.48, 8.32, 18.302], [7.476, 4.277, 22.176], [0.435, 0.481, 18.378], [5.727, 9.506, 18.488], [9.327, 5.653, 20.289], [7.477, 8.058, 23.555], [0.482, 6.811, 21.974], [3.977, 4.283, 22.186], [5.727, 5.394, 22.459], [3.975, 8.061, 23.561], [9.21, 8.17, 20.078], [5.727, 0.15, 22.468], [0.477, 4.282, 22.186], [9.226, 1.512, 23.948], [5.945, 2.869, 19.656], [2.226, 1.517, 23.955], [3.976, 2.813, 23.579], [5.727, 1.514, 23.946], [0.466, 7.096, 19.878], [7.484, 6.991, 19.854], [3.942, 5.903, 18.244], [2.227, 9.209, 23.992], [2.227, 3.962, 23.999], [3.626, 3.348, 18.926], [0.448, 5.873, 18.202], [9.223, 3.957, 23.997], [0.48, 9.536, 22.176], [3.969, 1.564, 21.992], [2.284, 4.121, 16.479], [2.225, 6.767, 23.939], [0.55, 6.248, 12.58], [7.475, 1.559, 21.99], [9.075, 2.946, 20.011], [9.405, 4.668, 16.351], [5.604, 5.673, 20.348], [7.45, 5.386, 18.555], [5.509, 4.552, 18.622], [5.718, 9.388, 16.456], [3.965, 6.812, 21.975], [9.15, 9.592, 18.521], [0.479, 8.059, 23.56], [5.729, 9.205, 23.987], [2.227, 0.155, 22.473], [7.477, 9.532, 22.169], [3.95, 0.526, 18.282], [5.712, 8.14, 20.047], [3.975, 9.536, 22.176], [2.189, 9.732, 18.53], [0.476, 2.812, 23.58], [4.138, 1.68, 19.88], [9.228, 6.762, 23.927], [0.314, 1.729, 19.892], [9.227, 5.393, 22.459], [2.226, 5.399, 22.464], [3.899, 7.14, 19.895], [5.743, 0.384, 20.3], [5.73, 3.959, 23.998], [7.394, 0.371, 18.272], [2.236, 0.757, 20.256], [5.725, 6.765, 23.926], [0.478, 1.564, 21.993], [7.477, 2.81, 23.576], [2.207, 5.721, 20.292], [9.184, 0.379, 20.288], [9.225, 9.202, 23.985], [0.138, 8.689, 13.631], [9.338, 4.444, 18.527], [9.228, 0.149, 22.469], [5.277, 1.862, 15.714], [7.475, 6.806, 21.972], [2.191, 4.673, 18.298], [7.35, 3.252, 15.072], [0.931, 4.177, 11.217], [4.349, 7.26, 11.546], [4.0, 7.79, 15.918], [7.191, 0.362, 15.667], [9.159, 9.641, 16.453], [2.157, 9.587, 16.487], [10.048, 0.565, 13.428], [3.569, 4.83, 12.131], [0.815, 4.754, 14.755], [2.177, 8.326, 20.103], [0.359, 8.227, 15.941], [8.387, 6.566, 11.932], [3.902, 8.482, 18.295], [0.736, 3.337, 18.815], [2.923, 1.782, 16.15], [0.443, 8.48, 18.286]]}, "structure_after_r2SCAN": {"cell_angstrom": [10.5, 10.5, 29.0], "elements": "O O Si Si Si Si O Si O O O Si O O O O O O O O Si Si Si Si O O O O O O O Si O O O O O O Si O Si O O O Si Si Si Si O O Si Si Si O O O Si O O O O O O Si Si Si O O O O O O Hf O O O Hf O Hf O O Hf Hf O Hf O O O O Hf O Hf Hf O O O O O O O O O O O O O O O O Hf O O Hf Hf O Hf O O O O Hf Hf Hf O Hf Hf Hf Hf O O O O O O Hf O O O O Hf Hf O O Hf O Sr O Sr Nd O O Sr O Sr O Nd Sr O O Sr O", "tags": "01000011111001110101001001000010001001101101101111101111101100010011000011211122222122212221112211222121211111121222211212121221121122211211212111111111111111111", "positions_angstrom": [[1.488, 1.186, 6.801], [4.015, 1.342, 10.066], [5.208, 3.607, 6.145], [2.001, 6.512, 8.366], [0.108, 1.765, 7.495], [2.524, 10.424, 6.575], [8.578, 2.084, 9.995], [8.429, 3.696, 15.968], [3.935, 2.313, 12.492], [6.352, 1.694, 11.358], [4.454, 4.229, 14.219], [10.142, 4.735, 7.795], [2.964, 9.984, 8.094], [5.114, 10.444, 12.322], [4.067, 9.33, 10.042], [9.478, 2.732, 15.242], [0.076, 7.246, 5.001], [1.722, 7.483, 14.5], [6.92, 10.474, 6.014], [8.019, 3.373, 17.547], [5.449, 0.636, 6.347], [6.545, 5.991, 6.287], [3.4, 3.701, 13.116], [3.738, 6.014, 6.01], [5.057, 3.62, 7.761], [6.774, 3.954, 9.726], [7.717, 6.801, 5.531], [5.443, 2.107, 5.668], [2.614, 6.814, 5.177], [1.752, 9.341, 5.643], [2.288, 7.185, 9.79], [5.653, 4.68, 8.825], [9.348, 0.839, 6.986], [1.266, 7.563, 7.37], [7.258, 9.662, 10.847], [9.539, 5.99, 6.975], [3.376, 6.123, 7.595], [6.039, 5.544, 12.166], [8.281, 3.671, 10.19], [9.103, 8.836, 6.116], [6.748, 10.693, 11.968], [0.464, 1.775, 9.053], [10.342, 3.314, 7.015], [9.69, 10.229, 10.135], [5.464, 3.75, 15.39], [9.23, 7.217, 5.931], [4.757, 1.366, 11.521], [1.019, 7.88, 13.025], [4.588, 5.29, 9.849], [9.278, 4.438, 9.105], [9.984, 1.309, 10.273], [4.172, 0.146, 8.973], [4.676, 5.728, 11.434], [8.847, 4.279, 11.556], [8.815, 7.692, 10.046], [7.637, 10.78, 13.301], [3.158, 8.194, 10.786], [7.96, 9.428, 8.211], [0.198, 1.852, 11.584], [2.06, 8.601, 11.945], [6.523, 4.466, 5.719], [3.907, 4.44, 5.582], [3.986, 0.092, 5.828], [8.454, 9.19, 9.767], [1.427, 7.761, 5.753], [8.323, 10.082, 6.784], [5.332, 4.861, 16.536], [1.937, 3.38, 13.68], [5.176, 6.732, 5.82], [1.083, 5.178, 8.406], [6.45, 5.825, 7.937], [5.37, 0.556, 7.967], [7.208, 2.371, 19.53], [7.125, 8.97, 18.124], [7.109, 4.994, 21.991], [0.092, 1.16, 18.173], [5.371, 10.169, 18.286], [8.987, 6.349, 20.108], [7.11, 8.775, 23.37], [0.114, 7.528, 21.788], [3.61, 4.999, 22.0], [5.36, 6.11, 22.274], [3.608, 8.778, 23.375], [8.853, 8.85, 19.892], [5.36, 0.866, 22.282], [0.11, 4.998, 22.0], [8.859, 2.229, 23.762], [5.596, 3.526, 19.438], [1.858, 2.234, 23.77], [3.609, 3.53, 23.394], [5.36, 2.231, 23.76], [0.116, 7.767, 19.696], [7.121, 7.672, 19.667], [3.59, 6.572, 18.011], [1.86, 9.926, 23.806], [1.859, 4.678, 23.813], [3.271, 4.076, 18.885], [0.111, 6.558, 17.969], [8.856, 4.674, 23.812], [0.112, 10.252, 21.99], [3.602, 2.28, 21.807], [1.966, 4.576, 16.372], [1.858, 7.483, 23.753], [0.325, 6.487, 12.533], [7.108, 2.276, 21.805], [8.727, 3.64, 19.907], [9.045, 5.191, 16.223], [5.23, 6.36, 20.162], [7.094, 6.048, 18.392], [5.146, 5.212, 18.452], [5.379, 9.915, 16.282], [3.598, 7.528, 21.789], [8.808, 10.234, 18.306], [0.111, 8.776, 23.375], [5.362, 9.922, 23.802], [1.86, 0.872, 22.288], [7.11, 10.249, 21.984], [3.549, 1.192, 18.106], [5.348, 8.824, 19.856], [3.608, 10.253, 21.99], [1.821, 10.387, 18.361], [0.109, 3.529, 23.394], [3.789, 2.348, 19.698], [8.861, 7.479, 23.742], [-0.045, 2.393, 19.71], [8.86, 6.11, 22.274], [1.859, 6.116, 22.279], [3.538, 7.812, 19.702], [5.405, 1.073, 20.09], [5.363, 4.676, 23.812], [7.054, 1.001, 18.011], [1.868, 1.419, 20.09], [5.358, 7.482, 23.74], [0.111, 2.281, 21.807], [7.109, 3.527, 23.39], [1.845, 6.414, 20.1], [8.819, 1.062, 20.072], [8.858, 9.919, 23.8], [-0.074, 8.999, 13.535], [8.995, 5.109, 18.405], [8.861, 0.866, 22.283], [5.022, 2.256, 15.786], [7.108, 7.522, 21.786], [1.846, 5.315, 18.114], [7.065, 3.587, 15.031], [0.772, 4.38, 11.08], [4.225, 7.278, 11.557], [3.695, 8.294, 15.794], [6.903, 0.805, 15.473], [8.868, 10.158, 16.247], [1.769, 10.149, 16.292], [10.015, 0.954, 13.596], [3.328, 4.857, 11.98], [0.496, 5.034, 14.619], [1.824, 9.013, 19.944], [0.083, 8.657, 15.865], [8.182, 6.562, 11.936], [3.532, 9.147, 18.121], [0.378, 4.045, 18.718], [2.593, 2.234, 15.951], [0.102, 9.139, 18.14]]}, "notes_on_the_results": {"known_limit": "Where our DFT code holds a lanthanide's 4f shell in the core, it uses pslibrary's PAW files with an added f projector. That projector was set by agreement with VASP, so a repeat in VASP isn't wholly independent. "}, "run_times": ["melt and quench of 2 cells with the learned potential PET-MAD, 64 runs (161 atoms): 1,930 to 5,712 s each on 4 vCPUs (AMD EPYC, Intel Xeon).", "r²SCAN relaxation in our DFT code, 128 runs (161 atoms): 146 to 1,354 s each on 16 vCPUs (AMD EPYC, Intel Xeon).", "HSE06 single point in our DFT code, 4 runs (161 atoms): 535 to 1,103 s each on 16 vCPUs (AMD EPYC, Intel Xeon)."]}